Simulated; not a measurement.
{"formula": "SrIrIO6", "space_group": "P312", "property": "electric field gradients and quadrupole couplings", "method": {"name": "r²SCAN", "program": "dft", "known_error": "These runs use's own PAW data, which differ from the ground state's."}, "notes": ["The gradients are for atoms at rest. Vzz is the tensor's principal value of largest size. A coupling is the size of eQVzz/h, for the isotope's tabulated quadrupole moment Q (Stone, IAEA, INDC(NDS)-0833, 2021).", "Spin–orbit coupling is left out, which can move the gradients at and beside Ir and I. In our tests it moved some heavy elements' by next to nothing, and Bi's in Bi₂Se₃ by over half.", "The remaining notes are on the crystal's structure and ground state.", "In our tests on compounds of Rh, Ir, Pd, Pt or Au with oxygen or a halogen, the gap in r²SCAN was typically 30 to 50% narrower than HSE06's, which may itself be too wide.", "With spin–orbit coupling a gap in r²SCAN is usually too narrow, so it needn't be nearer the real one than the gap without."], "caution": "Some of these results are doubtful; see the notes after them.", "structure": {"cell": {"a": 5.273, "c": 5.343}, "sites": [["Sr", "1a", 0, 0, 0], ["Ir", "1d", "1/3", "2/3", 0.5], ["I", "1f", "2/3", "1/3", 0.5], ["O", "6l", 0.3724, 0.011, 0.6993]], "relaxed_in": "r²SCAN", "starting_structure": "a calculated one from the Alexandria database"}, "values": {"sites": {"Sr": {"Vzz_1e21_V_per_m2": -6.0, "asymmetry": 0.0, "isotope": "87Sr", "quadrupole_coupling_size_MHz": 44.2, "highest_NQR_line_MHz": 7.37}, "Ir": {"Vzz_1e21_V_per_m2": 3.09, "asymmetry": 0.0, "Vzz_axis": "along c", "isotope": "191Ir", "quadrupole_coupling_size_MHz": 60.9, "highest_NQR_line_MHz": 30.4}, "I": {"Vzz_1e21_V_per_m2": 10.0, "asymmetry": 0.0, "isotope": "127I", "quadrupole_coupling_size_MHz": 167, "highest_NQR_line_MHz": 50.1}, "O": {"Vzz_1e21_V_per_m2": -12.5, "asymmetry": 0.99, "isotope": "17O", "quadrupole_coupling_size_MHz": 7.76, "highest_NQR_line_MHz": 2.06}}}, "ground_state": {"method": "r²SCAN", "program": "dft", "energy_above_hull_meV_per_atom": 65, "magnetic_order": "none"}, "notes_on_the_results": {"notes": ["By Löwdin's projections in the DFT code, Ir's d orbitals hold 7.19 electrons, and dxy + dx²−y² − (dxz + dyz)/2 − dz² is −0.12, with z along the axis of Vzz. These counts move charge from anions to cations, so they compare only between sites with like neighbours, and to about 0.03 electron. A positive imbalance makes Vzz more positive, but uneven p orbitals, which aren't counted, often outweigh it.", "The gradient at Ir is less sure than the known error says.", "Where the asymmetry is near 1, Vzz's sign and axis say little."]}, "run_times": {"this_property": ["r²SCAN single point with electric field gradients (9 atoms, 7×7×7 k-mesh): 8 s on 4 vCPUs (Intel Xeon).", "r²SCAN single point (9 atoms, 7×7×7 k-mesh): 27 s on 4 vCPUs (Intel Xeon).", "Together these used 2.3 vCPU-minutes."]}}